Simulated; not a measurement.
{"formula": "GaAlP2", "space_group": "I-42d", "property": "point defect", "of": {"defect": "Si on Al's site"}, "method": {"name": "DD-RSH-CAM supercell at one k-point, with the atoms held where r²SCAN left them after a search in PBEsol, and corrected for its size", "program": "VASP 6.6.1, with our DFT code for the band gap and the permittivities, and pydefect 0.10.1 for the correction", "known_error": "Seventeen donors' levels were 0.19 eV from measured ones on average, but the six deeper than 0.1 eV were 0.4 off and the worst 1.7."}, "notes": ["Charges from +1 to −1 were calculated, in a supercell of 48 atoms whose images lie 10.2 Å apart. There, at one mean-value k-point, away from Γ, VASP relaxed twelve defect structures with PBEsol, and then, with r²SCAN, the best at each charge that the defect held. A relaxation stops, often at its first step in the second functional, once it is predicted to gain under 4 meV more in the first or 8 meV in the second, and that gain is counted. One that runs out of steps may have up to 50 meV left. The size correction (after Kumagai and Oba) uses a static permittivity of 10.4.", "Only the nearest neighbours are listed, so longer bonds may be left out.", "A shallow level's depth isn't the hybrid's own, since the model takes its mass and permittivity from the study in r²SCAN.", "The remaining notes are on the crystal's structure and ground state.", "The gap in r²SCAN is typically 20 to 30% too narrow, by our tests."], "caution": "Some of these results are doubtful; see the notes after them.", "structure": {"cell": {"a": 5.465, "c": 10.935}, "sites": [["Ga", "4a", 0, 0, 0], ["Al", "4b", 0, 0, 0.5], ["P", "8d", 0.2496, 0.25, 0.125]], "relaxed_in": "r²SCAN", "starting_structure": "a calculated one from the Alexandria database"}, "values": {"host_band_gap_eV": 2.4, "stable_charges": [1, 0], "transition_levels": [{"charges": "+1/0", "above_valence_band_eV": 2.36, "below_conduction_band_eV": 0.05, "kind": "shallow donor"}]}, "ground_state": {"method": "r²SCAN", "program": "our DFT code", "energy_above_hull_meV_per_atom": 4, "magnetic_order": "none"}, "notes_on_the_results": {"notes": ["VASP then ran DD-RSH-CAM on three of the defect's structures and on the perfect cell, with the atoms held. Those are the states that were stable in r²SCAN or might become so, and the hybrid hasn't tested any other charge. The valence-band top is the perfect cell's highest level, moved by r²SCAN's step from its k-point to the true top, and the gap of 2.4 eV is DD-RSH-CAM's by our DFT code. DD-RSH-CAM's share of exact exchange falls from 100% at short range to 12% at long range, which is the inverse of the crystal's electronic permittivity, and is half way between at 0.4 Å.", "As the Fermi level rises through the gap, the defect's charge goes from +1 to 0. (+1/0) is shallow: no deeper state of its electron was found, and a hydrogen-like model with a calculated band mass of 0.36 free-electron masses binds it by roughly 0.046 eV. No negative state was found to be stable in the gap (though the crossing (+1/−1) lies only 0.19 eV inside the conduction band).", "Counting from the valence-band top, the study from r²SCAN's energies, in HSE06's gap of 2.3 eV, has (+1/0) shallow, about 0.046 eV from the conduction-band bottom by a hydrogen-like model.", "At a charge of +1, it has 4 P at 2.29 Å, where Al had 4 P at 2.37 Å.", "In DD-RSH-CAM some of the charge is in a band at a charge of 0, so that state is left out.", "These further numbers aren't settled. A state at a charge of 0 isn't counted, since some of the charge is in a band. If it is counted, then by DD-RSH-CAM's own states, at +1, 0 and −1, (+1/0) lies 0.21 eV below the conduction-band bottom. The energy of so spread an electron depends on the cell. At its one k-point, the perfect crystal's lowest empty level lies 0.32 eV above the conduction-band bottom, and the electron gains up to 0.23 eV by exchange with itself.", "Another form of this crystal is 1 meV per atom lower, so this one may be unstable to a distortion that this supercell can't hold."]}, "run_times": {"this_property": ["Our DFT code, r²SCAN DFPT permittivity and Born charges with their ground state (8 atoms, 5×5×5 k-mesh, further k-points of its own for the field's response): 15 s on 16 vCPUs (AMD EPYC).", "Our DFT code, RPA@r²SCAN dielectric matrix at one q-point with its ground state (8 atoms, 4 k-points, 681 empty bands, 150 eV screening cutoff): 12 s on 16 vCPUs (AMD EPYC).", "Our DFT code, DD-RSH-CAM single point (8 atoms, 75 k-points): 23 s on 16 vCPUs (AMD EPYC).", "Our DFT code, DD-RSH-CAM's screened stand-in single point with band energies (8 atoms, 75 k-points, bands at 3 k-points): 42 s on 16 vCPUs (AMD EPYC).", "Our DFT code, r²SCAN single point (8 atoms, 75 k-points): 6 s on 4 vCPUs (AMD EPYC).", "Our DFT code, HSE06 single point with band energies (8 atoms, 75 k-points, bands at 3 k-points): 28 s on 16 vCPUs (AMD EPYC).", "Our DFT code, r²SCAN single point with band energies (8 atoms, 147 k-points, bands at 4 k-points): 9 s on 4 vCPUs (AMD EPYC).", "Our DFT code, r²SCAN DFPT Γ-point phonons, permittivity and Born charges with their ground state (8 atoms, 5×5×5 k-mesh, further k-points of its own for the field's response): 27 s on 16 vCPUs (AMD EPYC).", "pydefect, finite-size charge corrections, 13 runs: 2 s each on 4 vCPUs (AMD EPYC), summing to 26 s.", "Its runs, timed or not, include those on the perfect crystal, and the semilocal search for the defect's structures."]}}